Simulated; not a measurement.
{"formula": "Y3Pd2In2", "space_group": "Cmmm", "property": "relaxed structure and formation energy", "method": {"name": "r²SCAN", "program": "dft", "known_error": "On alloys and other crystals with few anions or none in our tests, it missed measured formation enthalpies by 0.05 eV per atom and volumes by 1.5% on average. Its competing phases and elements may have used any of our builds. Put on one zero, their energies agreed within 0.13 meV per atom in nine of ten, but about one magnetic run in fifty ended in another state."}, "notes": ["A learned potential took the relaxation's first steps, and DFT finished it. No distortion of lower symmetry was looked for, except any that an order of spins or orbitals brings, so the crystal may be unstable against one.", "The hull is built from a list of measured and predicted phases of these elements, in the same method. Most of those were relaxed by a learned potential and then loosely by DFT, which in a few left the potential's cell as it was.", "In our tests the cohesive energies of 22 transition metals missed by 0.4 eV per atom on average, and a compound carries its elements' errors in proportion.", "The states at the Fermi level are averaged over about 0.1 eV.", "A label such as Y1 counts that element's sites, in the structure's order.", "The formation energy is relative to hcp Y (ferromagnetic in r²SCAN, unlike the real metal; the moments lower that metal by about 40 meV per Y atom), fcc Pd (ferromagnetic in r²SCAN, unlike the real metal; the moments lower that metal by about 10 meV per Pd atom) and tetragonal In.", "Our list of phases has no other structure of this formula, so none was compared."], "caution": "Some of these results are doubtful; see the notes after them.", "values": {"formation_energy_eV_per_atom": -0.806, "energy_above_hull_meV_per_atom": 51, "cohesive_energy_eV_per_atom": 4.43, "band_gap_eV": 0.0, "states_at_fermi_level_per_eV_per_atom": 0.49, "unenhanced_sommerfeld_coefficient_mJ_per_K2_per_mol_of_atoms": 1.16, "density_g_per_cm3": 7.08, "volume_Å3_per_atom": 23.77, "magnetic_order": "ferromagnetic", "kind_of_order_is_decided_in_this_method": false, "net_moment_μB_per_formula_unit": 0.12, "dimensions_of_bonding": 3, "is_polar": false, "nearest_neighbours_Å": {"Pd–Pd": 2.71, "Pd–In": 2.85, "Y–Pd": 2.86, "Y–In": 3.31}, "neighbours": {"Y1": "8 In at 3.31 Å and 4 Y (2 at 3.68 and 2 at 3.85 Å)", "Y2": "6 Pd (4 at 2.86 and 2 at 3.29 Å), 4 In at 3.35 Å and 3 Y (2 at 3.68 and 1 at 3.85 Å)", "Pd": "2 Pd at 2.71 Å, 1 In at 2.85 Å and 6 Y (4 at 2.86 and 2 at 3.29 Å)", "In": "1 Pd at 2.85 Å, 8 Y (4 at 3.31 and 4 at 3.35 Å) and 2 In at 3.68 Å"}, "lowest_mixture_of_other_formulas": [{"formula": "Y5Pd2In4", "space_group": "Pbam", "share_of_atoms": 0.524, "formation_energy_eV_per_atom": -0.798, "structure_is_from": "the Materials Project"}, {"formula": "Y2Pd2In", "space_group": "P4/mbm", "share_of_atoms": 0.476, "formation_energy_eV_per_atom": -0.922, "structure_is_from": "the Materials Project"}], "energy_above_that_mixture_meV_per_atom": 51}, "structure": {"cell": {"a": 3.998, "b": 22.638, "c": 3.678}, "sites": [["Y", "2a", 0, 0, 0], ["Y", "4i", 0, 0.1701, 0], ["Pd", "4j", 0, 0.2905, 0.5], ["In", "4j", 0, 0.4163, 0.5]], "relaxed_in": "r²SCAN", "before_relaxation": {"source": "a calculated one from the Alexandria database", "space_group": "Cmmm", "cell": {"a": 3.978, "b": 22.708, "c": 3.741}, "sites": [["Y", "2a", 0, 0, 0], ["Y", "4i", 0, 0.1695, 0], ["Pd", "4j", 0, 0.291, 0.5], ["In", "4j", 0, 0.4172, 0.5]]}}, "notes_on_the_results": {"notes": ["The magnetic order is undecided, since the lowest states are too close to rank with confidence. DFT often gives a metal weak moments that the real one lacks, so this one's may not be real."]}, "run_times": {"relaxation_and_ground_state": ["The learned potential PET-MAD, first guess at the structure, which DFT may not use (7 atoms): 13 s on 4 vCPUs (AMD EPYC).", "r²SCAN single point, 8 runs: from 10 s (7 atoms, 196 k-points, light settings) to 41 s (14 atoms, 98 k-points, spin-polarised, light settings) on 4 vCPUs (AMD EPYC), summing to 2.9 min.", "r²SCAN single point, 4 runs (spin-polarised): from 11 s (14 atoms, 135 k-points, light settings) to 58 s (14 atoms, 100 k-points, light settings) on 16 vCPUs (AMD EPYC), summing to 1.7 min.", "r²SCAN relaxation (7 atoms, 224 k-points, spin-polarised, 6 steps): 20 s on 16 vCPUs (AMD EPYC).", "r²SCAN single point with band energies (7 atoms, 640 k-points, bands at 239 k-points, spin-polarised): 24 s on 16 vCPUs (AMD EPYC).", "Together these used 52 vCPU-minutes."]}}